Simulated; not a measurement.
{"formula": "SrZrO3", "space_group": "Pnma", "property": "point defect", "of": {"defect": "interstitial Zr"}, "method": {"name": "r²SCAN supercell at one k-point, searched from several starting structures in PBEsol, relaxed in VASP, given its energies by single points in our DFT code, corrected for its size, and set against HSE06's band edges, with VASP's changes of energy in a larger supercell of 200 atoms", "program": "VASP 6.6.1 for the supercells' structures, with our DFT code for their energies, our DFT code for the band edges and the permittivity, our DFT code for the search for higher spins, and pydefect 0.10.1 for the correction", "known_error": "This sort of defect wasn't checked systematically, but donors' levels deeper than 0.1 eV were 0.4 eV from measured ones on average, and anion vacancies' 0.6 eV; formation energies were 0.5 eV off for Schottky and Frenkel pairs, nearly all in halides, and a like calculation of neutral oxygen vacancies was 0.8 eV off; those tests had no larger supercell. All those tests but the oxygen vacancies' had VASP's energies for the supercells, and not our DFT code's. For those energies the cells weren't relaxed again in our DFT code, which would usually change the energies only slightly. A capture's relaxation and emission peak are more sensitive to that."}, "notes": ["Charges from +4 to 0 were calculated, in a supercell of 80 atoms whose images lie 11.6 Å apart. There, at one mean-value k-point, away from Γ, VASP relaxed 31 defect structures with PBEsol, and then, with r²SCAN, the best at each charge that the defect held. A relaxation stops, often at its first step in the second functional, once it is predicted to gain under 4 meV more in the first or 8 meV in the second, and that gain is counted. One that runs out of steps may have up to 50 meV left. The size correction (after Kumagai and Oba) uses a static permittivity of 33 to 38 by axis.", "The remaining notes are on the crystal's structure and ground state.", "The gap in r²SCAN is typically 20 to 30% too narrow, by our tests."], "values": {"host_band_gap_eV": 5.31, "stable_charges": [4, 2, 1, 0], "further_charges_may_be_stable": true, "transition_levels": [{"charges": "+4/+2", "above_valence_band_eV": 4.2, "below_conduction_band_eV": 1.11}, {"charges": "+2/+1", "above_valence_band_eV": 4.48, "below_conduction_band_eV": 0.84}, {"charges": "+1/0", "above_valence_band_eV": 5.24, "below_conduction_band_eV": 0.07}], "formation_energy_with_fermi_level_at_valence_band_top_eV": {"+4": -11.34, "+3": -7.09, "+2": -2.94, "+1": 1.53, "0": 6.78}, "formation_energy_with_fermi_level_in_mid_gap_eV": -0.72, "growth_for_these_energies": {"favours_the_defect": "most", "chemical_potentials_from_elements_at_0_K_eV": {"Zr": -0.04}, "in_equilibrium_with": ["elemental Sr", "solid Zr₃O from the Materials Project"]}, "opposite_growth": {"chemical_potentials_from_elements_at_0_K_eV": {"Zr": -9.81}, "in_equilibrium_with": ["O₂ gas at 1000 K and 1 bar", "solid SrO from the Materials Project"], "adds_to_formation_energy_eV": 9.77}, "unpaired_electrons": {"+4": 0, "+2": null, "+1": 1, "0": null}, "capture_of_a_carrier": {"charge_before": 2, "captures": "hole", "zero_phonon_line_eV": 4.15, "relaxation_energy_eV": 0.92, "mean_phonon_energy_meV": null, "huang_rhys_factor": null, "classical_barrier_to_nonradiative_capture_eV": null, "emission_peak_if_radiative_eV": 3.23, "emission_width_at_300_K_eV": 0.59}}, "structure": {"cell": {"a": 5.839, "b": 8.209, "c": 5.794}, "sites": [["Sr", "4c", 0.0303, 0.25, 0.4933], ["Zr", "4a", 0, 0, 0], ["O", "4c", 0.4814, 0.25, 0.5744], ["O", "8d", 0.2147, 0.5393, 0.7145]], "relaxed_in": "r²SCAN", "starting_structure": "a measured one from the Crystallography Open Database"}, "ground_state": {"method": "r²SCAN", "program": "our DFT code", "energy_above_hull_meV_per_atom": 0, "magnetic_order": "none"}, "notes_on_the_results": {"notes": ["Aligned by the mean electrostatic potential, HSE06's valence-band top lies 0.74 eV below r²SCAN's, and its conduction-band bottom 0.29 eV above r²SCAN's, whose gap is 4.28 eV with the supercell's settings. Unless it is said below, a deep level stays put while those edges move, so its depth changes by that edge's shift.", "The formation energies and levels are from single points in our DFT code with r²SCAN, at the same k-point, on the structures that VASP relaxed: the perfect cell's and the defect's at charges of +4, +3, +2, +1 and 0. The elements' energies are our DFT code's too, as the chemical potentials are. The structures, the spins, the orbitals that decide which states count, the changes in the larger supercell and the relaxation that follows a capture are VASP's. So are r²SCAN's own gap and band edges above, and the energy by which the perfect crystal traps a carrier, which therefore compares only roughly with the energies here.", "With r²SCAN, VASP also relaxed the states that are stable or nearly so in a larger supercell, of 200 atoms whose images lie 15.4 Å apart, and corrected them likewise. That changed their energies by +0.19 eV at +4, +0.18 eV at +3, +0.09 eV at +2, +0.14 eV at +1 and +0.06 eV at 0. The results include those changes, while the structures, the relaxation that follows a capture and any other state's energy are the first cell's. Counting from the valence-band top, the first cell alone gave (+4/+2) at 4.25 eV; (+2/+1) at 4.43 eV; (+1/0) not settled. A still larger cell might move the formation energy by up to as much again, either way.", "The level (+4/+2) takes more than one electron at once, but there the charge +3 lies 0.05 eV higher, so near that a negative U isn't shown.", "At a charge of +4, it has 6 O at 1.96 to 2.19 Å, and one Sr atom has moved 0.9 Å away from it. At a charge of +2, with two unpaired electrons and 61% of the atoms' spin on one Zr, it has 6 O at 2.12 to 2.33 Å, and one Sr atom has moved 0.9 Å away from it. At a charge of +1, with one unpaired electron and 69% of the atoms' spin on one Zr, it has 6 O at 2.21 to 2.43 Å and 1 Sr at 2.69 Å, and one Sr atom has moved 1.2 Å away from it. At a charge of 0, it has 6 O at 2.21 to 2.51 Å, and one Sr atom has moved 1.2 Å away from it.", "From its element at 0 K, whatever else that would form, it costs 0.04 eV less.", "Where a closed shell's last filled and first empty orbitals lay close in energy and were at least partly localised, our DFT code relaxed it in r²SCAN both without spin and as a triplet, in the first supercell. For the charge of 0, where they lay 0.18 eV apart, the triplet puts an electron into the conduction band, and so isn't counted as a state of the defect; its total energy is 0.16 eV lower than the closed shell's. With the true, wider gap the defect might hold such a triplet, so the spin at 0 is unsure in r²SCAN. The spins' order may differ in the larger supercell, where they weren't compared. No state with opposed spins and no net moment was sought.", "At a charge of +2 the defect can capture a hole from the valence-band top, which frees 4.15 eV. The atoms then rearrange, by 55.3 amu^½ Å in mass-weighted distance, and give 0.92 eV to phonons, so the emission peaks at 3.23 eV. Of that relaxation, 0.30 eV is the correction for the cell's size, mostly for the ions' polarisation beyond it. The motion and its forces are only those within the cell. An atom moves by 1.5 Å or more, so that distance is too long if a like site lies nearer. By the forces that set off that motion, the phonons' mean energy is 54 meV, and so the Huang–Rhys factor is 17. That makes the band 0.52 eV wide at half its height in the cold, and 0.59 eV at 300 K. The two states' parabolas cross 2.8 eV up, which is the classical barrier to capture without light. Any error in HSE06's gap passes into these energies. This capture is at the level (+3/+2), 4.15 eV above the valence-band top and 1.16 eV below the conduction-band bottom. That isn't among the levels above, since the state at a charge of +3 misses being stable by 0.05 eV where it comes nearest. In that state, with one unpaired electron and 57% of the atoms' spin on one Zr, it has 6 O at 2.11 to 2.25 Å, and one Sr atom has moved 1.2 Å away from it. One pair of parabolas doesn't describe so long a move, so the phonons' energy, the Huang–Rhys factor and the barrier can't be trusted. This isn't the light of a transition within Zr's own d or f shells, which wasn't calculated. The hole is taken from its band's edge, though by this method it first traps itself in this crystal, by 0.58 eV, which would lower the zero-phonon line by as much. In our tests in GaN, this method's emission peaks were 0.15 to 0.9 eV too low.", "At a charge of +4 at least one starting structure didn't settle, or rearranged the whole cell, and is left out. Where Zr has a partly filled d or f shell, its levels are less sure, since r²SCAN misplaces such a shell. The spin isn't settled, since in the first supercell, with no unpaired electrons the charge of +2 lies only about 0.01 eV higher than with two. No run was made at a negative charge, since the search stops where PBEsol shows no level of the defect's own for more electrons, so such a state isn't ruled out.", "O₂ is taken as no richer than at 1000 K and 1 bar, and all else is at 0 K. With the Fermi level less than 2.83 eV above the valence-band top its energy is below zero, so it would form until it had pushed the Fermi level back.", "The size correction reaches 1.7 eV in the first supercell, so the energy at a charge of +4 is less sure. The level (+1/0) lies inside r²SCAN's own conduction band, and would leave the gap if it moved with that edge to HSE06's. Each charge's spin was chosen at a k-point that splits degenerate levels, and in PBEsol unless another came close there or a triplet was run as above, so a higher one may be the true one. Only its likeliest places were calculated, so a lower one may have been missed. Only the nearest neighbours are listed, so longer bonds may be left out. HSE06 often makes so wide a gap too narrow, by a few tenths of an eV or, in the widest, by over 2 eV, so levels may lie further from one edge or both than is given, and one just inside the true gap may be missed. The edges' error also passes into the formation energies of charged states, and of those with a shallow or localised carrier."]}, "run_times": {"this_property": ["Our DFT code, r²SCAN single point, 7 runs: from 6 s (20 atoms, 36 k-points) to 2.0 min (81 atoms, 1 k-point, spin-polarised, charged cell) on 4 vCPUs (Intel Xeon), summing to 6.6 min.", "Our DFT code, HSE06 single point with band energies (20 atoms, 24 k-points, bands at 7 k-points): 3.4 min on 16 vCPUs (Intel Xeon).", "Our DFT code, r²SCAN single point with band energies (20 atoms, 64 k-points, bands at 4 k-points): 8 s on 4 vCPUs (AMD EPYC 9R45).", "Our DFT code, r²SCAN DFPT Γ-point phonons, permittivity and Born charges with their ground state (20 atoms, 36 k-points, further k-points of its own for the field's response): 36 s on 16 vCPUs (Intel Xeon).", "pydefect, finite-size charge corrections, 35 runs: 1 to 3 s each on 4 vCPUs, summing to 73 s.", "Our DFT code, r²SCAN relaxation of a supercell's atoms, to compare its spins, 2 runs (81 atoms, 1 k-point): 76 s (2 steps) and 9.8 min (spin-polarised, 7 steps) on 4 vCPUs (Intel Xeon).", "Its runs, timed or not, include those on the perfect crystal, and any on an element, but not those behind its hull of competing phases."]}}